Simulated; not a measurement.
{"formula": "Zn2SiO4", "space_group": "Pnma", "property": "point defect", "of": {"defect": "interstitial H"}, "method": {"name": "HSE06 supercell at one k-point, with the atoms held where r²SCAN left them after a search in PBEsol, and corrected for its size", "program": "VASP 6.6.1, with our DFT code for the band gap and the permittivities, and pydefect 0.10.1 for the correction", "known_error": "Hydrogen's levels were 0.09 eV from measured ones on average in eight semiconductors, though in wide gaps it came out deep where a shallow state is also seen."}, "notes": ["Charges from +1 to −1 were calculated, in a supercell of 112 atoms whose images lie 12.1 Å apart. There, at one mean-value k-point, away from Γ, VASP relaxed twelve defect structures with PBEsol, and then, with r²SCAN, the best at each charge that the defect held. A relaxation stops, often at its first step in the second functional, once it is predicted to gain under 4 meV more in the first or 8 meV in the second, and that gain is counted. One that runs out of steps may have up to 50 meV left. The size correction (after Kumagai and Oba) uses a static permittivity of 6.2 to 6.8 by axis.", "Only its likeliest places were calculated, so a lower one may have been missed. Only the nearest neighbours are listed, so longer bonds may be left out.", "The remaining notes are on the crystal's structure and ground state.", "The measured crystal that matches it was made under high pressure, and may be only metastable at normal pressure.", "A real form can lie above another if it is made at high pressure or temperature. DFT can also misrank two forms, as r²SCAN puts rutile above anatase, and hcp Co above bcc.", "The gap in r²SCAN is typically 20 to 30% too narrow, by our tests."], "caution": "Some of these results are doubtful; see the notes after them.", "values": {"host_band_gap_eV": 4.71, "stable_charges": [1, -1], "transition_levels": [{"charges": "+1/-1", "above_valence_band_eV": 4.44, "below_conduction_band_eV": 0.26}]}, "structure": {"cell": {"a": 10.279, "b": 6.657, "c": 5.064}, "sites": [["Zn", "8d", 0.156, 0.0004, 0.1755], ["Si", "4c", 0.4079, 0.25, 0.1767], ["O", "4c", 0.0606, 0.25, 0.2383], ["O", "4c", 0.3878, 0.25, 0.8567], ["O", "8d", 0.1629, 0.5497, 0.795]], "relaxed_in": "r²SCAN", "starting_structure": "a measured one from the Crystallography Open Database"}, "ground_state": {"method": "r²SCAN", "program": "our DFT code", "energy_above_hull_meV_per_atom": 14, "magnetic_order": "none"}, "notes_on_the_results": {"notes": ["VASP then ran HSE06 on three of the defect's structures and on the perfect cell, with the atoms held. Those are the states that were stable in r²SCAN or might become so, and the hybrid hasn't tested any other charge. The valence-band top is the perfect cell's highest level, moved by r²SCAN's step from its k-point to the true top, and the gap of 4.7 eV is HSE06's by our DFT code.", "As the Fermi level rises through the gap, the defect's charge goes from +1 to −1. (+1/−1) lies 4.44 eV above the valence-band top and 0.26 eV below the conduction-band bottom. It takes more than one electron at once (negative U), and there the charge 0 lies 0.14 eV higher by a hydrogen-like estimate.", "Counting from the valence-band top, the study from r²SCAN's energies, in the same gap, has (+1/−1) at 4.34 eV.", "At a charge of +1, it has 1 O at 1.00 Å. At a charge of −1, it has 1 Si at 1.65 Å and 1 Zn at 2.04 Å.", "HSE06 often makes so wide a gap too narrow, by a few tenths of an eV or, in the widest, by over 2 eV, so levels may lie further from one edge or both than is given, and one just inside the true gap may be missed.", "The remaining notes are on the crystal's structure and ground state.", "The crystal lies 14 meV per atom above another structure of this formula, a measured one (COD 9007627) in space group R-3."]}, "run_times": {"this_property": ["Our DFT code, r²SCAN single point (28 atoms, 36 k-points): 15 s on 4 vCPUs (AMD EPYC).", "Our DFT code, HSE06 single point (28 atoms, 18 k-points): 49 s on 16 vCPUs (AMD EPYC).", "Our DFT code, r²SCAN single point with band energies (28 atoms, 64 k-points, bands at 4 k-points): 20 s on 4 vCPUs (AMD EPYC).", "Our DFT code, r²SCAN DFPT Γ-point phonons, permittivity and Born charges with their ground state (28 atoms, 36 k-points, further k-points of its own for the field's response): 82 s on 16 vCPUs (AMD EPYC).", "pydefect, finite-size charge corrections, 14 runs: 2 to 3 s each on 4 vCPUs (AMD EPYC), summing to 36 s.", "Its runs, timed or not, include those on the perfect crystal, and the semilocal search for the defect's structures."]}}